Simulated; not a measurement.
{"formula": "Zn8Se7S", "space_group": "F-43m", "property": "vacancy", "of": {"defect": "S vacancy", "charge": 0}, "method": {"name": "r²SCAN supercell, relaxed in a fixed cell", "program": "dft", "known_error": "In 25 pure metals the vacancy's energy was 0.3 eV from the measured one on average and up to 1.1 eV off, and five vacancies other than O's in compounds with a gap were 0.2 to 1.1 eV too low; no alloy or metallic compound was checked, and of magnetic compounds only two oxides, whose O vacancies were 0.3 and 0.9 eV too high."}, "notes": ["It is in a supercell of 64 atoms that repeats every 11.3 Å.", "In the compound the chemical potential of S is at most its element's, and wherever it is lower, the vacancy costs less by as much.", "Only the neutral defect was calculated, though in a crystal with a gap a charged one may cost less.", "The remaining notes are on the crystal's structure and ground state.", "The gap in r²SCAN is typically 20 to 30% too narrow, by our tests."], "values": {"formation_energy_with_its_atom_put_in_its_element_eV": 4.15, "the_same_with_no_atom_moved_eV": 4.61, "element_as": "orthorhombic S₈ (space group Fddd)", "change_of_net_moment_muB": 0.0}, "structure": {"cell": {"a": 11.264}, "sites": [["Zn", "16e", 0.1252, 0.1252, 0.1252], ["Zn", "16e", 0.6216, 0.6216, 0.6216], ["Se", "4a", 0, 0, 0], ["Se", "24g", 0.5006, 0.25, 0.25], ["S", "4b", 0.5, 0.5, 0.5]], "relaxed_in": "r²SCAN", "starting_structure": "an ordered model of a disordered alloy, made by putting other elements into a structure from the Materials Project or the Crystallography Open Database and relaxing it with the learned potential PET-OMat"}, "ground_state": {"method": "r²SCAN", "program": "dft", "energy_above_hull_meV_per_atom": 5, "magnetic_order": "none"}, "notes_on_the_results": {"notes": ["Relaxing moves the nearest atoms: 4 Zn by between 0.58 Å inwards and 0.54 Å outwards. The only distance that shortens by 0.4 Å or more, to under 3.6 Å, is Zn–Zn, from 3.87 to 2.54 Å.", "The crystal's gap in r²SCAN is 1.91 eV, and the vacancy leaves no level deep in it, and no free electrons or holes. Its filled levels lie in the valence band or near it, so any electrons that it frees lie that low, which doesn't rule out a deep donor.", "A learned potential (PET-OMat) gave DFT its first guess. It also pushed the atoms around this vacancy to look for other minima, and found three low ones. One of those led DFT to the form that counts. Such a search can miss a still lower one. Also relaxed: the same site from another pushed guess, 0.07 eV higher (its largest move is Zn's 0.66 Å and its shortest new contact is Zn–Zn at 2.97 Å); the same site from another pushed guess, 0.22 eV higher (its largest move is Zn's 0.76 Å and its shortest new contact is Zn–Zn at 3.22 Å); the same site from its first guess, 0.25 eV higher (its largest move is Zn's 0.26 Å)."]}, "run_times": {"this_property": ["The learned potential PET-OMat, relaxations of a supercell with a vacancy (63 atoms, 1 defect position): 45 s on 16 vCPUs (AMD EPYC).", "r²SCAN relaxation in a fixed cell, 5 runs (4 k-points): from 20 s (63 atoms, 5 steps) to 30 s (63 atoms, 4 steps) on 16 vCPUs (AMD EPYC), summing to 2.1 min.", "r²SCAN single point, 8 runs (63 atoms): from 19 s (4 k-points, spin-polarised) to 80 s (3×3×3 k-mesh) on 16 vCPUs (AMD EPYC), summing to 4.5 min.", "r²SCAN single point, 5 runs: from 9 s (16 atoms, 16 k-points) to 87 s (63 atoms, 4 k-points, spin-polarised) on 4 vCPUs (AMD EPYC), summing to 3.9 min.", "Together these used 2.2 vCPU-hours.", "Its runs, timed or not, include those on the perfect crystal, but not any shared ones behind its element's energy."]}}